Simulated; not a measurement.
{"formula": "Sc4SnGeC", "space_group": "Cmcm", "property": "band gap", "method": {"name": "HSE06, without phonons or spin–orbit coupling, but for the values that name the coupling", "program": "dft", "known_error": "In our tests HSE06 closed several narrow gaps, of up to 0.3 eV, and an optical one of 0.75 eV. A zero can also be false where the real crystal has a lower symmetry."}, "structure": {"cell": {"a": 6.208, "b": 14.576, "c": 6.214}, "sites": [["Sc", "4c", 0, 0.087, 0.25], ["Sc", "4c", 0, 0.4052, 0.25], ["Sc", "8d", 0.25, 0.25, 0], ["Sn", "4c", 0, 0.6054, 0.25], ["Ge", "4c", 0, 0.8876, 0.25], ["C", "4c", 0, 0.2477, 0.25]], "relaxed_in": "r²SCAN", "starting_structure": "a calculated one from the Alexandria database"}, "values": {"band_gap_eV": 0.0, "band_gap_with_spin_orbit_eV": 0.0}, "ground_state": {"method": "r²SCAN", "program": "dft", "energy_above_hull_meV_per_atom": 40, "band_gap_eV": 0.0, "band_gap_with_spin_orbit_eV": 0.0, "magnetic_order": "none"}, "notes_on_the_results": {"notes": ["The valence and conduction bands overlap, by at least 0.28 eV.", "When HSE06 is made self-consistent with spin–orbit coupling, any gap is still under 0.05 eV."]}, "run_times": {"this_property": ["HSE06 single point with band energies (14 atoms, 75 k-points, bands at 8 k-points): 36 s on 16 vCPUs (AMD EPYC).", "HSE06+SOC single point with band energies (14 atoms, 75 k-points, bands at 3 k-points): 3.6 min on 32 vCPUs (AMD EPYC).", "Together these used 2.1 vCPU-hours."]}}